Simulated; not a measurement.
{"formula": "YScGeO5", "space_group": "C2/c", "property": "surface energy and band edges", "of": {"face": "(1 1 0)", "termination": "O, with YGeO at 1.48 Å beneath it as cut"}, "method": {"name": "r²SCAN on a slab, with HSE06 for the band edges that are marked so", "program": "dft", "known_error": "In our tests on ten faces, ionisation energies were on average 0.4 eV off in HSE06 and 0.8 in r²SCAN, and up to 1.1 and 1.7 too low (MgO), and seven faces' affinities 0.3 and 0.4 eV off on average, and up to 0.9 and 1.2; the surface energy is untested."}, "notes": ["The band edges are the crystal's own, and leave out the face's states in the gap.", "The cut isn't flat, but goes round some atoms.", "The cut breaks 15.2 Y–O (2.39 to 2.43 Å) and 5.1 Sc–O (2.13 Å) bonds per nm², for the two new faces together.", "The slab is bare and stoichiometric. A learned potential (PET-OMat) chose its cut and starting positions, from which r²SCAN relaxed it, with its middle held. A reconstruction may have been missed.", "The remaining notes are on the crystal's structure and ground state.", "The gap in r²SCAN is typically 20 to 30% too narrow, by our tests."], "caution": "Some of these results are doubtful; see the notes after them.", "values": {"surface_energy_J_per_m2": 1.08, "ionisation_energy_eV": 6.49, "electron_affinity_eV": 2.17, "ionisation_energy_hse06_eV": 7.23, "electron_affinity_hse06_eV": 1.87, "gap_at_face_eV": 4.2, "filled_surface_states_above_valence_top_eV": 0.12, "tensile_surface_stress_averaged_over_directions_N_per_m": 1.2, "outer_atoms_move_out_from_slab_middle_A": {"O": -0.9}}, "structure": {"cell": {"a": 6.731, "b": 9.06, "c": 7.179, "beta": 112.46}, "sites": [["Y", "4e", 0, 0.3275, 0.25], ["Sc", "4a", 0, 0, 0], ["Ge", "4e", 0, 0.6734, 0.25], ["O", "4e", 0, 0.0949, 0.25], ["O", "8f", 0.1213, 0.2156, 0.6225], ["O", "8f", 0.1705, 0.4493, 0.9287]], "relaxed_in": "r²SCAN", "starting_structure": "a calculated one from the Alexandria database", "slab": {"atoms": 64, "thickness_A": 20.5, "surface_cell": {"a": 5.64, "b": 7.18, "gamma": 103.2}}}, "ground_state": {"method": "r²SCAN", "program": "dft", "energy_above_hull_meV_per_atom": 69, "magnetic_order": "none"}, "notes_on_the_results": {"notes": ["Relaxing moves O atoms by up to 1.4 Å, so the values are of a face that has rearranged, and may no longer end as it was cut.", "The surface energy isn't converged with thickness: a thinner slab gives 1.25 J/m².", "Relaxed in a learned potential, the crystal itself gains a little by distorting, which may have lowered this surface energy by up to 0.07 J/m².", "The surface stress isn't converged with thickness: a thinner slab gives 2.3 N/m."]}, "run_times": {"this_property": ["The learned potential PET-OMat, first guess at the structure, which DFT may not use (16 atoms): 8 s on 4 vCPUs (AMD EPYC).", "The learned potential PET-OMat, screening and relaxations of candidate slabs, 3 runs (at most 128 atoms): from 3.1 min (1 face) to 15 min (13 faces) on 16 vCPUs (AMD EPYC), summing to 23 min.", "r²SCAN relaxation in a fixed cell, 6 runs (cell with vacuum): from 26 s (48 atoms, 9 k-points, 7 steps) to 85 s (64 atoms, 9 k-points, 8 steps) on 16 vCPUs (Intel Xeon), summing to 5.1 min.", "r²SCAN single point, 9 runs (cell with vacuum): from 13 s (48 atoms, 6 k-points) to 71 s (96 atoms, 8 k-points) on 16 vCPUs (Intel Xeon), summing to 5.1 min.", "r²SCAN single point, 3 runs (16 atoms): from 10 s (64 k-points) to 13 s (72 k-points) on 4 vCPUs (Intel Xeon), summing to 34 s.", "r²SCAN single point with band energies, 3 runs (cell with vacuum): from 83 s (96 atoms, 9 k-points, bands at 14 k-points) to 2.6 min (96 atoms, 8 k-points, bands at 22 k-points) on 16 vCPUs (Intel Xeon), summing to 6.0 min.", "r²SCAN single point with band energies, 2 runs (16 atoms, bands at 1 k-point): 6 s (30 k-points) and 7 s (45 k-points) on 4 vCPUs (Intel Xeon).", "HSE06 single point with band energies (16 atoms, 30 k-points, bands at 2 k-points): 15 s on 16 vCPUs (Intel Xeon).", "HSE06 single point, 3 runs (cell with vacuum): from 1.8 min (64 atoms, 4 k-points) to 3.8 min (64 atoms, 6 k-points) on 16 vCPUs (Intel Xeon), summing to 7.7 min.", "Together these used 13 vCPU-hours.", "These runs were for 3 cuts of its faces together."]}}